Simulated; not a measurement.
{"title": "Ag dissolved in TaC", "series": ["Ag in conducting carbides, between the sites", "Ag in conducting carbides, on a metal's site", "Ag in conducting carbides, on a non-metal's site", "Guests in TaC, between the sites", "Guests in TaC, on the C site", "Guests in TaC, on the Ta site"], "method": "Plane-wave PAW DFT in our DFT code, in a neutral periodic cell of the ideal crystal, of fixed size, at 0 K, with no zero-point energy or spin–orbit coupling. The learned potentials PET-MAD-S 1.6 and PET-OMat-S 1.0 proposed starting structures, and give none of the values. r²SCAN relaxed them with quicker settings: a 2×2×2 k-mesh, a smearing of 0.2 eV, coarser grids, larger cores for a host's late metals, and plane waves that fade out around 390 eV. r²SCAN's energies are single points at those structures, on a 5×5×5 mesh (interpolated from a coarser one) with that cutoff at 450 eV and a search for lower electronic and magnetic states, and are extrapolated from a smearing of 0.1 eV to none. PBEsol, RPBE and optB86b-vdW gave single points on the coarse mesh, with spin only where r²SCAN has moments and with those structures stretched to each one's own lattice, and take r²SCAN's correction for the mesh. Tantalum has 13 valence electrons.", "definitions": "A solution energy is that of putting one guest atom in the crystal, and is positive where that costs energy. The guest comes from face-centred cubic Ag. A removed host atom goes to a reservoir at either of two limits. Each is where the host meets that pure element (body-centred cubic Ta; diamond) or, if that comes first, where the other element's vacancies cost nothing. Each method has its own limits, which are named as in r²SCAN. These are outer bounds, which ignore antisites, the host's other compounds and any that the guest would form. A relaxation volume is by how much the defect would swell a free crystal, from the cell's pressure. The strain energy is roughly what that swelling would take off the solution energy, and hasn't been taken off. A route's highest saddle includes the making of any vacancy, and so is its activation energy in equilibrium, along its easiest direction. Routes and sites that aren't listed aren't compared, and may be lower.", "known_errors": "These solution energies haven't been checked against measurements. Interstitials' barriers in compounds haven't been checked against measurements. In compounds, activation energies were on average 51% off the measured ones, and 9 of 10 were too high. That misses our mark for the values. In tests, a final mesh 1.6 times as dense moved 9 solution energies by 0.03 eV on average (0.9% of their size, and 0.06 eV at most). Cells of twice the size moved 15 solution energies by 0.05 eV on average (1.4% of their size, and 0.19 eV at most). VASP in our DFT code's place moved 9 solution energies by 0.01 eV on average (0.3% of their size, and 0.03 eV at most).", "doubts": ["Some of these results are doubtful; see the notes after them."], "host": {"name": "TaC", "structure": "rock salt", "space_group": "Fm-3m (225)", "r²SCAN lattice constants, Å": [4.462, 4.462, 4.462], "r²SCAN bulk modulus, GPa": 336, "supercell": "128 sites, at least 12.62 Å from their images", "formation energy, eV per atom": {"r²SCAN": -0.74, "PBEsol": -0.68, "RPBE": -0.65, "optB86b-vdW": -0.7}, "r²SCAN mean Bader charges, e": {"Ta": 2.01, "C": -2.01}, "r²SCAN chemical potentials, in eV from the pure elements'": {"Ta-rich (where C vacancies cost nothing)": {"Ta": -0.85, "C": -0.63}, "C-rich": {"Ta": -1.48, "C": 0.0}}}, "sites": {"on the Ta site": {"solution energy, eV": {"against pure Ta": {"r²SCAN": 5.61, "PBEsol": 5.84, "RPBE": 5.57, "optB86b-vdW": 5.69}, "Ta-rich (where C vacancies cost nothing)": {"r²SCAN": 4.76, "PBEsol": 4.9, "RPBE": 4.68, "optB86b-vdW": 4.89}, "C-rich": {"r²SCAN": 4.13, "PBEsol": 4.47, "RPBE": 4.26, "optB86b-vdW": 4.3}}, "agreement": "r²SCAN, PBEsol, RPBE and optB86b-vdW put its value against pure Ta from 5.57 to 5.84 eV, a spread of 5% of r²SCAN's value.", "in r²SCAN": {"guest's nearest atoms' distances, Å": {"C": [2.34, 2.35, 2.35, 2.35, 2.35, 2.35]}, "guest's Bader charge, e": 0.49, "guest's Bader volume, Å³": 12.8, "guest's moment, μB": 0.0, "relaxation volume, Å³": 3.7, "those distances in the perfect crystal, Å": {"C": [2.23, 2.23, 2.23, 2.23, 2.23, 2.23]}, "guest's distance from the site, Å": 0.0, "largest move of a host atom, Å": 0.12, "strain energy of the fixed cell, eV": 0.01, "atoms around the guest (x y z from it, Å)": "C 0.00 -2.34 0.00; C -2.35 0.00 0.00; C 0.01 0.01 2.35; C 0.00 0.00 -2.35; C 2.35 0.01 0.00; C 0.01 2.35 0.00; Ta -2.22 -2.21 0.00; Ta 2.22 0.00 2.21; Ta 0.00 -2.21 -2.22; Ta -2.21 0.00 -2.22; Ta 0.00 2.22 2.21; Ta 0.00 -2.22 2.22; Ta -2.22 0.00 2.22; Ta 2.22 2.22 0.00; Ta 2.22 -2.22 0.00; Ta -2.22 2.22 0.00; Ta 2.22 0.00 -2.22; Ta 0.00 2.22 -2.22"}}, "on the C site": {"solution energy, eV": {"against pure C": {"r²SCAN": 6.14, "PBEsol": 5.75, "RPBE": 5.92, "optB86b-vdW": 5.8}, "Ta-rich (where C vacancies cost nothing)": {"r²SCAN": 5.51, "PBEsol": 5.32, "RPBE": 5.51, "optB86b-vdW": 5.21}, "C-rich": {"r²SCAN": 6.14, "PBEsol": 5.75, "RPBE": 5.92, "optB86b-vdW": 5.8}}, "agreement": "r²SCAN, PBEsol, RPBE and optB86b-vdW put its value against pure C from 5.75 to 6.14 eV, a spread of 6% of r²SCAN's value.", "in r²SCAN": {"guest's nearest atoms' distances, Å": {"Ta": [2.5, 2.5, 2.5, 2.5, 2.5, 2.5], "C": [3.16, 3.16, 3.16, 3.16, 3.16, 3.16, 3.16, 3.16, 3.16, 3.16, 3.16, 3.16]}, "guest's Bader charge, e": -0.85, "guest's Bader volume, Å³": 16.3, "guest's moment, μB": 0.0, "relaxation volume, Å³": 14.6, "those distances in the perfect crystal, Å": {"Ta": [2.23, 2.23, 2.23, 2.23, 2.23, 2.23]}, "guest's distance from the site, Å": 0.0, "largest move of a host atom, Å": 0.27, "strain energy of the fixed cell, eV": 0.16, "atoms around the guest (x y z from it, Å)": "Ta 0.00 0.00 2.50; Ta 0.00 0.00 -2.50; Ta -2.50 0.00 0.00; Ta 0.00 -2.50 0.00; Ta 2.50 0.00 0.00; Ta 0.00 2.50 0.00; C -2.24 -2.24 0.00; C 2.24 2.24 0.00; C -2.24 0.00 -2.24; C 2.24 0.00 2.24; C 0.00 -2.24 -2.24; C 0.00 2.24 2.24; C -2.24 2.24 0.00; C -2.24 0.00 2.24; C 2.24 -2.24 0.00; C 2.24 0.00 -2.24; C 0.00 2.24 -2.24; C 0.00 -2.24 2.24"}}, "added, as an interstitial": {"solution energy, eV": {"r²SCAN": 10.76, "PBEsol": 10.42, "RPBE": 10.39, "optB86b-vdW": 10.41}, "agreement": "r²SCAN, PBEsol, RPBE and optB86b-vdW put it from 10.39 to 10.76 eV, a spread of 3% of r²SCAN's value.", "in r²SCAN": {"form": "The guest is on a site of C, 0.03 Å from its centre. An atom of C (2.1 Å from the guest) lies off the sites, 1.4 Å from an atom of C.", "guest's nearest atoms' distances, Å": {"C": [2.08], "Ta": [2.5, 2.5, 2.51, 2.51, 2.56, 2.56]}, "guest's Bader charge, e": -0.68, "guest's Bader volume, Å³": 15.4, "guest's moment, μB": 0.0, "relaxation volume, Å³": 24.1, "atoms around the guest (x y z from it, Å)": "C 1.42 0.55 1.42; Ta -2.49 -0.04 -0.04; Ta -0.04 -0.04 -2.49; Ta -0.01 -2.51 -0.01; Ta 0.02 2.51 0.02; Ta -0.18 -0.11 2.55; Ta 2.55 -0.11 -0.18; C -2.24 2.21 0.00; C 0.00 2.21 -2.24; C -2.24 -0.03 -2.24; C 0.00 -2.26 2.24; C 2.24 -2.26 0.00; C -2.24 -2.27 -0.01; C -0.01 -2.27 -2.24; C -2.28 -0.04 2.25; C 2.25 -0.04 -2.28; C 2.28 2.29 -0.07; C -0.07 2.29 2.28; C 2.30 -0.11 2.30", "strain energy of the fixed cell, eV": 0.43}}}, "compared": {"Ta-rich (where C vacancies cost nothing)": {"lowest of these sites": {"r²SCAN": "Ta site", "PBEsol": "Ta site", "RPBE": "Ta site", "optB86b-vdW": "Ta site"}, "each route's highest saddle over the guest on its lowest site, eV": {"as an interstitial": {"r²SCAN": 8.63, "PBEsol": 8.49, "RPBE": 8.46, "optB86b-vdW": 8.35}, "by Ta vacancies": {"r²SCAN": 7.13, "PBEsol": 7.49, "RPBE": 6.62, "optB86b-vdW": 7.28}, "by C vacancies": {"r²SCAN": 3.94, "PBEsol": 3.57, "RPBE": 3.78, "optB86b-vdW": 3.48}}, "lowest of these routes": {"r²SCAN": "by C vacancies", "PBEsol": "by C vacancies", "RPBE": "by C vacancies", "optB86b-vdW": "by C vacancies"}}, "C-rich": {"lowest of these sites": {"r²SCAN": "Ta site", "PBEsol": "Ta site", "RPBE": "Ta site", "optB86b-vdW": "Ta site"}, "each route's highest saddle over the guest on its lowest site, eV": {"as an interstitial": {"r²SCAN": 9.26, "PBEsol": 8.92, "RPBE": 8.87, "optB86b-vdW": 8.94}, "by Ta vacancies": {"r²SCAN": 6.5, "PBEsol": 7.06, "RPBE": 6.21, "optB86b-vdW": 6.69}, "by C vacancies": {"r²SCAN": 5.83, "PBEsol": 4.86, "RPBE": 5.03, "optB86b-vdW": 5.27}}, "lowest of these routes": {"r²SCAN": "by C vacancies", "PBEsol": "by C vacancies", "RPBE": "by C vacancies", "optB86b-vdW": "by C vacancies"}}}, "notes_on_the_results": {"doubts": ["The route by Ta vacancies has doubts, which its own record lists."]}, "run_times": ["r²SCAN relaxation of the perfect supercell, in our DFT code (128 atoms): 65 s on 16 vCPUs (AMD EPYC).", "r²SCAN single points at the full cutoff, on the fine mesh with a search for lower electronic states, and on the coarse mesh, in our DFT code, 5 runs (128 to 129 atoms): 529 to 1,252 s each on 16 vCPUs (AMD EPYC, Intel Xeon).", "single points in PBEsol, RPBE, optB86b-vdW, in our DFT code, 4 runs (128 to 129 atoms): 109 to 673 s each on 8 vCPUs (AMD EPYC, Intel Xeon).", "relaxations of a reference crystal or molecule in each functional, in our DFT code, 8 runs (1 to 8 atoms): 5 to 21 s each on 8 vCPUs (AMD EPYC, Intel Xeon).", "a search for single sites' forms with the learned potential PET-OMat-S 1.0, which only proposes structures, 2 runs (128 atoms): 120 to 131 s each on 4 vCPUs (AMD EPYC).", "r²SCAN relaxations of one site, in our DFT code, 2 runs (128 atoms): 98 to 105 s each on 8 vCPUs (AMD EPYC).", "a search for forms and paths with the learned potential PET-OMat-S 1.0, which only proposes structures (129 atoms): 1,134 s on 8 vCPUs (AMD EPYC).", "a stretch of the search for the lowest path, which is many r²SCAN relaxations and elastic bands, in our DFT code, 2 runs (129 atoms): 1,364 to 2,894 s each on 16 vCPUs (AMD EPYC).", "r²SCAN single points at the full cutoff, on the fine mesh with a search for lower electronic states, and on the coarse mesh, in our DFT code (129 atoms): 481 s on 32 vCPUs (AMD EPYC).", "single points in HSE06, in our DFT code (129 atoms): 45 s on one H200."]}